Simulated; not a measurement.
{"formula": "Pb4Te3S", "space_group": "P4/mmm", "property": "spin–orbit splittings at the band edges", "method": {"name": "r²SCAN with spin–orbit coupling", "program": "dft", "known_error": "In our tests on 11 semiconductors with no atom heavier than tellurium, r²SCAN's split-off energies were typically 5% under the measured ones (in Carrier and Wei, arXiv:cond-mat/0403409), while its gaps are usually too narrow, and its spin splittings have had only one test against measurement (Sakano et al., arXiv:1205.3005)."}, "notes": ["The bands, and so the gap, were made self-consistent with spin–orbit coupling, with no atom moved.", "The remaining notes are on the crystal's structure and ground state.", "Without spin–orbit coupling, the gap in r²SCAN+rVV10 of a compound of Pb, Bi or Po can be far wider than the real one, as it is in PbTe and Bi₂Te₃.", "With spin–orbit coupling a gap in r²SCAN+rVV10 is usually too narrow, so it needn't be nearer the real one than the gap without."], "values": {"r²SCAN_gap_without_the_coupling_eV": 0.41, "r²SCAN_gap_with_the_coupling_eV": 0.0}, "structure": {"cell": {"a": 4.513, "c": 12.705}, "sites": [["Pb", "1a", 0, 0, 0], ["Pb", "1b", 0, 0, 0.5], ["Pb", "2h", 0.5, 0.5, 0.2645], ["Te", "1c", 0.5, 0.5, 0], ["Te", "2g", 0, 0, 0.2515], ["S", "1d", 0.5, 0.5, 0.5]], "relaxed_in": "r²SCAN+rVV10", "starting_structure": "a calculated one from the Alexandria database"}, "ground_state": {"method": "r²SCAN+rVV10", "program": "dft", "energy_above_hull_meV_per_atom": 47, "magnetic_order": "none"}, "notes_on_the_results": {"notes": ["With the coupling any gap is under 0.05 eV in this functional, so there are no band edges to tell of."]}, "run_times": {"this_property": ["r²SCAN single point, 2 runs (8 atoms): 12 s (32 k-points) and 15 s (128 k-points) on 4 vCPUs (Intel Xeon).", "r²SCAN single point with band energies, 2 runs (8 atoms, 100 k-points): 12 s (bands at 11 k-points) and 26 s (bands at 69 k-points) on 4 vCPUs (Intel Xeon).", "r²SCAN+SOC single point with band energies (8 atoms, 72 k-points, with a search for the band edges over many further k-points): 45 s on 16 vCPUs (Intel Xeon).", "Together these used 16 vCPU-minutes."]}}